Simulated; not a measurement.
{"formula": "Ga3AlN4", "space_group": "Pm", "property": "point defect", "of": {"defect": "Si on Ga's site", "site": ["Ga", "1b", 0.0001, 0.5, 0.4964]}, "method": {"name": "r²SCAN supercell at one k-point, searched from several starting structures in PBEsol, corrected for its size, and set against HSE06's band edges", "program": "VASP 6.6.1, with our DFT code for the band edges and the permittivity, and pydefect 0.10.1 for the correction", "known_error": "Twenty donors' levels were 0.15 eV from measured ones on average, but the seven deeper than 0.1 eV were 0.4 off and the worst 1.4; formation energies were 0.5 eV off for Schottky and Frenkel pairs, nearly all in halides, and a like calculation of neutral oxygen vacancies was 0.8 eV off."}, "notes": ["The remaining notes are on the crystal's structure and ground state.", "The gap in r²SCAN is typically 20 to 30% too narrow, by our tests."], "caution": "Some of these results are doubtful; see the notes after them.", "values": {"host_band_gap_eV": 3.72, "stable_charges": [1, 0], "transition_levels": [{"charges": "+1/0", "above_valence_band_eV": 3.68, "below_conduction_band_eV": 0.04, "kind": "shallow donor"}], "formation_energy_with_fermi_level_at_valence_band_top_eV": {"+1": -2.4, "0": 1.28}, "formation_energy_with_fermi_level_in_mid_gap_eV": -0.54, "growth_for_these_energies": {"favours_the_defect": "most", "chemical_potentials_from_elements_at_0_K_eV": {"Si": -1.25, "Ga": 0.0}, "in_equilibrium_with": ["elemental Ga", "solid AlN from the Materials Project", "solid Si₃N₄ from the Materials Project"]}}, "structure": {"cell": {"a": 5.139, "b": 3.163, "c": 5.477, "beta": 90.04}, "sites": [["Ga", "1a", 0, 0, 0], ["Ga", "1a", 0.4994, 0, 0.6653], ["Ga", "1b", 0.0001, 0.5, 0.4964], ["Al", "1b", 0.4987, 0.5, 0.1642], ["N", "1a", 0.3819, 0, 0.0055], ["N", "1a", 0.879, 0, 0.6653], ["N", "1b", 0.3798, 0.5, 0.4909], ["N", "1b", 0.8675, 0.5, 0.1642]], "relaxed_in": "r²SCAN", "starting_structure": "a calculated one from the Materials Project"}, "ground_state": {"method": "r²SCAN", "program": "our DFT code", "energy_above_hull_meV_per_atom": 4, "magnetic_order": "none"}, "notes_on_the_results": {"notes": ["Charges from +1 to −1 were calculated, in a supercell of 64 atoms whose images lie 9.8 Å apart. There, at one mean-value k-point, away from Γ, VASP relaxed eleven defect structures with PBEsol, and then, with r²SCAN, the best at each charge that the defect held. A relaxation stops, often at its first step in the second functional, once it is predicted to gain under 4 meV more in the first or 8 meV in the second, and that gain is counted. One that runs out of steps may have up to 50 meV left. The size correction (after Kumagai and Oba) uses a static permittivity of 9.0 to 10.1 by axis. Of three sites it is on the one that is lowest at a charge of +1, by 0.10 and 0.23 eV in PBEsol. Its other charges were started only there, and on another site its levels may differ.", "Aligned by the mean electrostatic potential, HSE06's valence-band top lies 0.58 eV below r²SCAN's, and its conduction-band bottom 0.26 eV above r²SCAN's, whose gap is 2.88 eV with the supercell's settings. Unless it is said below, a deep level stays put while those edges move, so its depth changes by that edge's shift.", "The level (+1/0) is shallow: no deeper state of its electron was found by a search that began in PBEsol, and a hydrogen-like model with a calculated band mass of 0.23 free-electron masses binds it by roughly 0.035 eV.", "At a charge of +1, it has 4 N at 1.78 Å, where Ga had 4 N at 1.94 Å.", "These energies put the crystal 4 meV per atom above its competing phases of other formulas, which is within the functional's error, so it is taken as level with them, which narrows the chemical potentials' range or fixes them.", "With the Fermi level at the valence-band top, the formation energy is 7.72 eV at a charge of −1. By these runs that charge is never stable, and in a larger cell the defect may not keep it.", "N₂ is taken as no richer than at 1000 K and 1 bar, and all else is at 0 K. With the Fermi level less than 2.40 eV above the valence-band top its energy is below zero, so it would form until it had pushed the Fermi level back.", "Only the nearest neighbours are listed, so longer bonds may be left out. HSE06 often makes so wide a gap too narrow, by a few tenths of an eV or, in the widest, by over 2 eV, so levels may lie further from one edge or both than is given, and one just inside the true gap may be missed. The edges' error also passes into the formation energies of charged states, and of those with a shallow or localised carrier.", "The remaining notes are on the crystal's structure and ground state.", "An estimate puts this formula's other structure higher. It rests on a stored DFT result in our DFT code's r²SCAN."]}, "run_times": {"this_property": ["Our DFT code, r²SCAN single point (8 atoms, 90 k-points): 5 s on 4 vCPUs (AMD EPYC 9R45).", "Our DFT code, HSE06 single point with band energies (8 atoms, 108 k-points, bands at 1 k-point): 26 s on 16 vCPUs (Intel Xeon).", "Our DFT code, r²SCAN single point with band energies (8 atoms, 216 k-points, bands at 4 k-points): 6 s on 4 vCPUs (AMD EPYC 9R45).", "Our DFT code, r²SCAN DFPT Γ-point phonons, permittivity and Born charges with their ground state (8 atoms, 168 k-points, further k-points of its own for the field's response): 50 s on 4 vCPUs (Intel Xeon Platinum 8488C).", "pydefect, finite-size charge corrections, 10 runs: 2 s each on 4 vCPUs (Intel Xeon), summing to 20 s.", "Its runs, timed or not, include those on the perfect crystal, and any on an element, but not those behind its hull of competing phases."]}}